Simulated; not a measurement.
{"formula": "Sr2Pt3O8", "space_group": "C2/m", "property": "spin–orbit splittings at the band edges", "method": {"name": "r²SCAN with spin–orbit coupling", "program": "dft", "known_error": "In our tests on 11 semiconductors with no atom heavier than tellurium, r²SCAN's split-off energies were typically 5% under the measured ones (in Carrier and Wei, arXiv:cond-mat/0403409), while its gaps are usually too narrow, and its spin splittings have had only one test against measurement (Sakano et al., arXiv:1205.3005)."}, "notes": ["The bands, and so the gap, were made self-consistent with spin–orbit coupling, with no atom moved.", "The crystal has an inversion, which with time reversal keeps every level twofold, so no band's spins are split.", "Coordinates of k are in the reciprocal axes of the conventional cell.", "The remaining notes are on the crystal's structure and ground state.", "In our tests on compounds of Rh, Ir, Pd, Pt or Au with oxygen or a halogen, the gap in r²SCAN was typically 30 to 50% narrower than HSE06's, which may itself be too wide."], "values": {"r²SCAN_gap_without_the_coupling_eV": 1.45, "r²SCAN_gap_with_the_coupling_eV": 1.5, "valence_top_at": "near k = (0.08, 0, −0.42)", "conduction_bottom_at": "near k = (0, 0.39, 0.5)", "valence_spin_splitting_meV": 0, "valence_spin_splitting_coefficient_α_eV_Å": 0, "conduction_spin_splitting_meV": 0, "conduction_spin_splitting_coefficient_α_eV_Å": 0}, "structure": {"cell": {"a": 11.575, "b": 6.306, "c": 5.37, "beta": 110.24}, "sites": [["Sr", "4i", 0.2802, 0, 0.8361], ["Pt", "2a", 0, 0, 0], ["Pt", "4h", 0, 0.2529, 0.5], ["O", "4i", 0.091, 0, 0.4016], ["O", "4i", 0.4031, 0, 0.5545], ["O", "8j", 0.1007, 0.2217, 0.8909]], "relaxed_in": "r²SCAN", "starting_structure": "a calculated one from the Alexandria database"}, "ground_state": {"method": "r²SCAN", "program": "dft", "energy_above_hull_meV_per_atom": 0, "magnetic_order": "none"}, "notes_on_the_results": {"notes": ["Without the coupling, neither edge is a threefold level that lies clear of the other bands, so no split-off energy is given."]}, "run_times": {"this_property": ["r²SCAN+SOC single point with band energies (13 atoms, 60 k-points, with a search for the band edges over many further k-points): 12 s on 16 vCPUs (AMD EPYC)."]}}